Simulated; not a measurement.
{"formula": "Li2(OH)I", "space_group": "Pnma", "property": "point defect", "of": {"defect": "O vacancy"}, "method": {"name": "HSE06 supercell at one k-point, with the atoms held where r²SCAN left them after a search in PBEsol, and corrected for its size", "program": "VASP 6.6.1, with our DFT code for the band gap and the permittivities, and pydefect 0.10.1 for the correction", "known_error": "Seven anion vacancies' levels were 0.5 eV from measured ones on average."}, "notes": ["Charges from +2 to 0 were calculated, in a supercell of 80 atoms whose images lie 12.3 Å apart. There, at one mean-value k-point, away from Γ, VASP relaxed seven defect structures with PBEsol, and then, with r²SCAN, the best at each charge that the defect held. A relaxation stops, often at its first step in the second functional, once it is predicted to gain under 4 meV more in the first or 8 meV in the second, and that gain is counted. One that runs out of steps may have up to 50 meV left. The size correction (after Kumagai and Oba) uses a static permittivity of 4.3 to 5.0 by axis.", "The remaining notes are on the crystal's structure and ground state.", "The gap in r²SCAN is typically 20 to 30% too narrow, by our tests.", "With spin–orbit coupling a gap in r²SCAN is usually too narrow, so it needn't be nearer the real one than the gap without."], "caution": "Some of these results are doubtful; see the notes after them.", "values": {"host_band_gap_eV": 5.45, "stable_charges": [2, 0], "further_charges_may_be_stable": true, "transition_levels": [{"charges": "+2/0", "above_valence_band_eV": 1.32, "below_conduction_band_eV": 4.13}]}, "structure": {"cell": {"a": 10.335, "b": 5.556, "c": 6.664}, "sites": [["Li", "8d", 0.1095, 0.0004, 0.061], ["O", "4c", 0.4804, 0.25, 0.4177], ["H", "4c", 0.4499, 0.25, 0.2804], ["I", "4c", 0.3258, 0.25, 0.9154]], "relaxed_in": "r²SCAN", "starting_structure": "a calculated one from the Materials Project"}, "ground_state": {"method": "r²SCAN", "program": "our DFT code", "energy_above_hull_meV_per_atom": 0, "magnetic_order": "none"}, "notes_on_the_results": {"notes": ["VASP then ran HSE06 on three of the defect's structures and on the perfect cell, with the atoms held. Those are the states that were stable in r²SCAN or might become so, and the hybrid hasn't tested any other charge. The valence-band top is the perfect cell's highest level, moved by r²SCAN's step from its k-point to the true top, and the gap of 5.4 eV is HSE06's by our DFT code. These values leave out spin–orbit coupling, which narrows the ground state's gap by 0.24 eV.", "As the Fermi level rises through the gap, the defect's charge goes from +2 to 0. (+2/0) lies 1.32 eV above the valence-band top and 4.13 eV below the conduction-band bottom. It takes more than one electron at once (negative U), and there the charge +1 lies 1.31 eV higher. No negative state was found to be stable in the gap.", "Counting from the valence-band top, the study from r²SCAN's energies, in the same gap, has (+2/0) at 1.25 eV.", "At a charge of +2, one H atom nearby moves 2.2 Å away from the site, and then has 2 I at 1.86 to 2.04 Å. At a charge of 0, one H atom nearby moves 1.2 Å, into the empty site, and then has 4 Li at 1.89 to 1.92 Å.", "No run was made at a negative charge, since the search stops where PBEsol shows no level of the defect's own for more electrons, so such a state isn't ruled out.", "At a charge of 0 it has in effect become H on O's site beside a vacancy of H. No barrier to that change was calculated, so a plain vacancy may persist, with other levels. Only the nearest neighbours are listed, so longer bonds may be left out.", "HSE06 often makes so wide a gap too narrow, by a few tenths of an eV or, in the widest, by over 2 eV, so levels may lie further from one edge or both than is given, and one just inside the true gap may be missed.", "The remaining notes are on the crystal's structure and ground state.", "The competing phase LiI in space group P6_3mc has its ions in tetrahedra, and isn't the usual form, which is rock salt."]}, "run_times": {"this_property": ["Our DFT code, r²SCAN single point (20 atoms, 24 k-points): 11 s on 4 vCPUs (AMD EPYC).", "Our DFT code, HSE06 single point with band energies (20 atoms, 18 k-points, bands at 2 k-points): 52 s on 16 vCPUs (AMD EPYC).", "Our DFT code, r²SCAN single point with band energies (20 atoms, 64 k-points, bands at 4 k-points): 17 s on 4 vCPUs (AMD EPYC).", "Our DFT code, r²SCAN DFPT Γ-point phonons, permittivity and Born charges with their ground state (20 atoms, 24 k-points, further k-points of its own for the field's response): 28 s on 16 vCPUs (AMD EPYC).", "pydefect, finite-size charge corrections, 9 runs: 2 to 3 s each on 4 vCPUs, summing to 25 s.", "Its runs, timed or not, include those on the perfect crystal, and the semilocal search for the defect's structures."]}}